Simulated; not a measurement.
{"formula": "Y2CoC", "space_group": "Immm", "property": "magnetic moments under pressure", "method": {"name": "r²SCAN+rVV10, from cells of slightly less and more volume with the shape and atoms relaxed, at 0 K", "program": "dft", "known_error": "In our tests of r²SCAN on three strongly magnetic metals, the net moment's fall with pressure was within 12% of the measured one in two of them, but three times too small in YFe₂, and in 29 crystals whose d ln m/d ln V was 1 or more, another meta-GGA found no magnetic order in half, and typically differed by a factor of two in the rest."}, "notes": ["Its molecules, chains or layers are only weakly bound to one another, so the modulus, and any slope per GPa, is rough.", "The remaining notes are on the crystal's structure and ground state.", "r²SCAN puts the magnetic metals Cr, Fe and Co too low in energy beside many of their compounds, so one that has been made can seem unstable, most of all where that element is among its competing phases.", "A non-collinear magnetic order, of which none was calculated, may be lower.", "r²SCAN+rVV10 can give a metal moments that are too large, or that the real one lacks, and can choose the wrong order."], "values": {"log_moment_slope_with_log_volume": 0.86, "hydrostatic_bulk_modulus_GPa": 66.3}, "structure": {"cell": {"a": 3.523, "b": 3.643, "c": 12.623}, "sites": [["Y", "4i", 0, 0, 0.3661], ["Co", "2a", 0, 0, 0], ["C", "2d", 0.5, 0, 0.5]], "relaxed_in": "r²SCAN+rVV10", "starting_structure": "a calculated one from the Alexandria database"}, "ground_state": {"method": "r²SCAN+rVV10", "program": "dft", "energy_above_hull_meV_per_atom": 48, "magnetic_order": "antiferromagnetic"}, "notes_on_the_results": {"notes": ["With 2% less and more volume (steps of 0.02 in ln V), and the shape and atoms relaxed, in the same magnetic order, the pressure changes by +1.41 and −1.24 GPa, which is a bulk modulus of 66.3 GPa. Each 1% of volume changes a by 0.21%, b by 0.21% and c by 0.58%.", "The integral of the spin density's size, which is 0.58 μB per atom, changes by −1.58% when squeezed and by +1.87% when stretched, so d ln m/d ln V is 0.86."]}, "run_times": {"this_property": ["r²SCAN+rVV10 relaxation in a fixed cell, 6 runs (8 atoms, 540 k-points, spin-polarised): from 11 s (1 step) to 26 s (3 steps) on 16 vCPUs (AMD EPYC), summing to 1.9 min."]}}